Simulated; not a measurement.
{"formula": "IrIn2", "space_group": "Fddd", "property": "plasma frequency and Fermi velocity", "method": {"name": "r²SCAN", "program": "The DFT code and BoltzTraP2 26.3.1", "known_error": "In our tests on 28 metals, its plasma frequencies missed the measured ones by 13% in the median and were mostly too high, most of all in the magnets Fe and FeSn, at 1.7 and 2.6 times the measured."}, "notes": ["BoltzTraP2 interpolated the bands from 1144 irreducible k-points. The sums over the Fermi surface are at 300 K, without spin–orbit coupling. The plasma frequency is Drude's, unscreened. All electrons are taken to have one mean free path λ, which isn't calculated. Correlations that make electrons heavier are left out.", "The remaining notes are on the crystal's structure and ground state.", "A real form can lie above another if it is made at high pressure or temperature. DFT can also misrank two forms, as r²SCAN puts rutile above anatase, and hcp Co above bcc."], "structure": {"origin_choice": 2, "cell": {"a": 5.356, "b": 9.92, "c": 18.046}, "sites": [["Ir", "16g", 0.125, 0.125, 0.256], ["In", "16f", 0.125, 0.2793, 0.125], ["In", "16g", 0.125, 0.125, 0.5388]], "relaxed_in": "r²SCAN", "starting_structure": "a calculated one from the Materials Project"}, "values": {"plasma_frequency_eV": 4.6, "rms_fermi_velocity_1e5_m_per_s": 5.86, "resistivity_times_mean_free_path_1e-16_ohm_m2": 14.4, "lowest_plasma_frequency_eV": 4.3, "highest_plasma_frequency_eV": 5.08, "resistivity_times_mean_free_path_along_best_axis_1e-16_ohm_m2": 12.3, "resistivity_times_mean_free_path_along_worst_axis_1e-16_ohm_m2": 16.0}, "ground_state": {"method": "r²SCAN", "program": "dft", "energy_above_hull_meV_per_atom": 29, "magnetic_order": "none"}, "notes_on_the_results": {"notes": ["The plasma frequency is 5.08 eV along a, 4.38 along c and 4.30 along b, with a root mean square of 4.60.", "The resistivity times λ is 12.3 × 10⁻¹⁶ Ω m² along a, 15.6 along c and 16.0 along b, with a harmonic mean of 14.4.", "The remaining notes are on the crystal's structure and ground state.", "The crystal lies 29 meV per atom above another structure of this formula, one from Alexandria in space group Fm-3m."]}, "run_times": {"this_property": ["r²SCAN single point with band energies, 7 runs (12 atoms, 240 k-points): from 19 s (bands at 320 k-points) to 93 s (bands at 1,144 k-points) on 16 vCPUs, summing to 3.8 min.", "BoltzTraP2, band interpolation and Boltzmann transport, 4 runs (12 atoms, 7 bands): from 5 s (70 irreducible k-points) to 11 s (1,144 irreducible k-points) on 4 vCPUs (Intel Xeon), summing to 27 s.", "Together these used 63 vCPU-minutes."]}}